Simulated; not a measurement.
{"formula": "Ti4V2Mo5", "space_group": "P-1", "property": "orbital make-up of the electronic states", "method": {"name": "r²SCAN, with Löwdin's projections of the states", "program": "our DFT code", "known_error": "In our tests on 61 crystals, our DFT code and VASP agreed within 0.05 eV on a centre and 1 point on a share nine times in ten, but another choice of orbitals often changes a share by 10 to 60% of itself, and typically moves a centre by 0.1 eV, or by 0.3 for an early metal's d and 0.7 for a metal's p."}, "notes": ["Our DFT code projects the states on free atoms' orbitals, made orthogonal by Löwdin's method, and our own script averages over energy, so counts and shares are approximate.", "A shell's centre is the mean energy of the middle 80% of its filled states, over all its element's atoms, and its marks are the means around their 10% and 90% points. Its count includes its share of the bonds, so a formally empty shell has one too.", "Energies are from the Fermi level, and states are counted down to −17 eV. A shell may have gaps between its marks, so its centre is a mean and needn't be a level. Weight in a distant band can pull a mark far out, and the centre too.", "Densities of states are of both spins, and are converged to about 5%, except beside narrow peaks and in dips. Those at the Fermi level are averaged over about 0.1 eV, so beside a steep edge they take in its tail.", "The rest of the states lies in shells that aren't named, such as most elements' outer s, or in no orbital, as between the atoms. Most metals' empty p shells aren't projected on, so their neighbours' counts and shares take in part of that weight."], "caution": "The crystal's structure or ground state is in some doubt; see the notes after the results.", "structure": {"cell": {"a": 2.784, "b": 6.752, "c": 9.188, "alpha": 90.34, "beta": 85.32, "gamma": 81.39}, "sites": [["Ti", "2i", 0.1083, 0.1842, 0.5505], ["Ti", "2i", 0.1903, 0.3534, 0.091], ["V", "2i", 0.3773, 0.7253, 0.1834], ["Mo", "1a", 0, 0, 0], ["Mo", "2i", 0.2956, 0.5449, 0.6377], ["Mo", "2i", 0.4393, 0.911, 0.728]], "relaxed_in": "r²SCAN", "starting_structure": "a calculated one from the Alexandria database"}, "values": {"filled_shells": {"Ti 3d": {"electrons_per_atom": 2.9, "centre_eV": -1.47, "lower_mark_eV": -3.3, "upper_mark_eV": -0.2}, "V 3d": {"electrons_per_atom": 3.9, "centre_eV": -1.36, "lower_mark_eV": -3.0, "upper_mark_eV": -0.3}, "Mo 4d": {"electrons_per_atom": 5.4, "centre_eV": -2.15, "lower_mark_eV": -3.7, "upper_mark_eV": -0.6}}, "states_at_the_fermi_level_per_eV_per_atom": 1.0, "mean_states_per_eV_per_atom_in_ranges_from_the_fermi_level": {"−1.5 to 0 eV": 1.32, "−0.3 to 0 eV": 1.17, "0 to 0.3 eV": 0.95, "0 to 1.5 eV": 0.73}, "shares_at_the_fermi_level_percent": {"Ti 3d": 39, "Mo 4d": 26, "V 3d": 20, "the rest": 15}, "states_at_the_fermi_level_per_eV_per_atom_of_its_element": {"Ti 3d": 1.08, "V 3d": 1.09, "Mo 4d": 0.58}}, "ground_state": {"method": "r²SCAN", "program": "our DFT code", "energy_above_hull_meV_per_atom": 58, "magnetic_order": "antiferromagnetic"}, "notes_on_the_results": {"notes": ["Within 1.5 eV of the Fermi level the density of states, per eV and atom and averaged over about 0.1 eV, is highest (1.40) at −1.05 eV. Within 1.5 eV of the Fermi level it is lowest (0.53) at +0.80 eV.", "The remaining notes are on the crystal's structure and ground state.", "DFT often gives a metal weak moments that the real one lacks, so this one's may not be real."]}, "run_times": {"this_property": ["Our DFT code, r²SCAN single point with density of states (22 atoms, 168 k-points, 840-point k-mesh for the density of states, spin-polarised): 5.9 min on 16 vCPUs (AMD EPYC)."]}}